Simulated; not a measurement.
{"formula": "CaCuPuS3", "space_group": "Cmcm", "property": "refractive index and optical absorption", "method": {"name": "r²SCAN by independent particles, moved to HSE06's gap, without excitons, local fields, phonons or spin–orbit coupling", "program": "dft", "known_error": "We have no test on magnets, and in our tests on 54 other crystals with direct gaps over 1.2 eV, it missed the refractive index measured below the gap by 3% on average."}, "notes": ["Spin–orbit coupling, which is left out, splits a partly filled f shell, and may change the gap and this spectrum markedly.", "The onsets share the error of HSE06's gap. We have no test on such magnets, and in our tests on four magnetic dioxides of actinides HSE06 missed the measured gap by 0.3 eV on average.", "Coordinates of k are in the reciprocal axes of the conventional cell.", "The remaining notes are on the crystal's structure and ground state.", "A partly filled 5f shell has several states in r²SCAN, and a calculation can end in one that is up to 0.1 eV per atom above the lowest, with another gap and another ranking of the magnetic orders.", "r²SCAN puts the filled 5f levels of plutonium too high and the empty ones too low, so the real gap may be much wider than r²SCAN's.", "The ground state's two gaps alone don't show whether spin–orbit coupling has inverted the bands.", "r²SCAN can choose the wrong magnetic order, or give one to a crystal that really has none."], "caution": "Some of these results are doubtful; see the notes after them.", "structure": {"cell": {"a": 3.885, "b": 12.551, "c": 10.568}, "sites": [["Ca", "4c", 0, 0.2457, 0.25], ["Cu", "4c", 0, 0.5236, 0.25], ["Pu", "4a", 0, 0, 0], ["S", "4c", 0, 0.9149, 0.25], ["S", "8f", 0, 0.3584, 0.5826]], "relaxed_in": "r²SCAN", "starting_structure": "a calculated one from the Alexandria database"}, "values": {"refractive_index_at_long_wavelengths": 2.6, "electronic_permittivity": 6.75, "refractive_index_at_589_nm": 2.9, "refractive_index_at_589_nm_by_polarisation": {"along a": 3.28, "along b": 2.61, "along c": 2.81}, "birefringence_at_long_wavelengths": 0.233, "birefringence_at_589_nm": 0.672, "abbe_number": null, "onset_of_direct_absorption_at_1_per_μm_eV": 1.81, "onset_above_band_gap_eV": 0.24, "onset_of_direct_absorption_at_10_per_μm_eV": 1.96, "direct_absorption_at_589_nm_per_μm": 11, "efficiency_of_an_ideal_solar_cell_0.5_μm_thick_by_direct_absorption_percent": 23.3}, "ground_state": {"method": "r²SCAN", "program": "dft", "energy_above_hull_meV_per_atom": 32, "magnetic_order": "ferromagnetic", "kind_of_order_is_decided_in_this_method": false}, "notes_on_the_results": {"notes": ["Every transition is moved up by 1.03 eV, which makes the least direct gap 1.72 eV, as in HSE06. The band gap in HSE06 is 1.56 eV, and without phonons nothing is absorbed between the two.", "The transition across r²SCAN's least direct gap, at a point near k = (0, 0.81, 0), is weak: its Kane energy 2|p|²/m is 0.07 eV, as a mean over polarisations (0.00 along a, 0.00 along b and 0.20 along c). The first transition at that point whose mean Kane energy is 1 eV or more lies 1.74 eV higher.", "The polarisations' onsets lie close together: their spread, from where one reaches 1 per μm to where all do, is 0.05 eV.", "Up to 9 eV, the mean ε₂, smoothed by 0.1 eV, has peaks of 3.6 at 2.2 eV and 7.8 at 5.4 eV.", "Light of 589 nm lies above the direct gap, so the index there is the real part of a complex one, which we haven't tested and which can change fast with the wavelength. The mean index doesn't rise from 656 nm to 486, where it is 3.22 and 2.53, so it has no Abbe number.", "Sunlight (AM1.5G) offers 26.8 mA/cm² above the band gap of 1.56 eV, of which a film 500 nm thick on a mirror, with no reflection at its front, absorbs 20.1 by direct transitions. With only the radiative loss of a perfect absorber with that gap, a film's efficiency would be 23.3%. That is as uncertain as the absorption near the edge.", "The shift exceeds the gap that it corrects, so the strength of the absorption near the edge is uncertain. Where that absorption is strong, the index is uncertain too, even at long wavelengths. In a magnet one shift for all transitions is crude, and those within an ion's own shell, which colour many such crystals, are missing. With Pu, spin–orbit coupling could lower the edge by anything from almost nothing to about 1.2 eV, and no value from this spectrum is corrected for that. If p, d or f levels of Pu form a band edge, spin–orbit coupling mixes them, which can brighten a weak or forbidden transition, though not one that parity forbids. r²SCAN misplaces the f levels of Pu, so the transitions from or to them are unreliable.", "The remaining notes are on the crystal's structure and ground state.", "The ground state's moments on plutonium are the spins alone, without the orbital moments that spin–orbit coupling brings. The real moments on plutonium, and their order, may be quite different, or they may vanish.", "The magnetic order is undecided, since the lowest states are too close to rank with confidence."]}, "run_times": {"this_property": ["HSE06 single point with band energies, with its SCF unconverged, 2 runs (12 atoms, 24 k-points, bands at 8 k-points, spin-polarised): 77 s to 2.3 min each on 16 vCPUs.", "PBEsol+U single point, 3 runs (12 atoms, 12 k-points, spin-polarised): 20 to 65 s each on 4 vCPUs (Intel Xeon), summing to 2.0 min.", "PBEsol+U search for the lowest filling of the orbitals (12 atoms, 12 k-points, spin-polarised, light settings): 5.0 min on 4 vCPUs (Intel Xeon).", "HSE06 single point with band energies (12 atoms, 24 k-points, bands at 9 k-points, spin-polarised): 13 min on 16 vCPUs (Intel Xeon).", "r²SCAN single point with independent-particle optics, 2 runs (12 atoms, 180 k-points, spin-polarised): 5.2 min (1 k-point for the optics, 52 empty bands) and 11 min (83 empty bands, k·p interpolation between the k-points) on 16 vCPUs (Intel Xeon).", "Together these used 9.3 vCPU-hours."]}}